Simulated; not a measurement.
{"title": "A matched pair for the selective deposition of Ru: Ru(tmm)(CO)₃, with SiMe₃(NMe₂) as the inhibitor, on Ru(0001) and on chlorinated Si₃N₄", "precursor": "Ru(tmm)(CO)₃ [tricarbonyl(trimethylenemethane)ruthenium]", "inhibitor": "SiMe₃(NMe₂) [(dimethylamino)trimethylsilane]", "co-reactant": "H₂ [hydrogen]", "series": ["Selective deposition: Ru(tmm)(CO)₃ [tricarbonyl(trimethylenemethane)ruthenium], after SiMe₃(NMe₂) [(dimethylamino)trimethylsilane], on two surfaces. The first is bare Ru(0001), and the second is each member in turn"], "method": "Plane-wave PAW DFT, on periodic slabs. Learned potentials quenched any glass and proposed the poses and paths, and r²SCAN+rVV10 refined the lowest, so it gives the structures, bond lengths and charges. The other functionals' energies are single points on those structures, with hybrids only where the slab has a gap. A lower pose or path may exist, and only a few sorts of first reaction were searched. On a layer those were up to three sorts at what is left of the surface, and one attack on the inhibitor.", "known_errors": "Such calculations failed our test of whether they predict a measured selectivity. A kinetic rule, which we fixed beforehand, turned their energies into a call of growth on one surface, on the other, or with no selectivity. It was right for 22 of 50 published cases (44%), where always saying “no selectivity” is right for 25. Of the 25 selective cases it got 6 and had 3 backwards, and it called 9 of the other 25 selective. Where all the functionals agreed it was right for 19 of 38. On 24 further cases it got 11, as does that same guess. This tests the slabs, the energies and that rule together, and says nothing of any one energy's accuracy. The simpler comparisons of rates that are given here weren't tested themselves, and neither they nor the methods' agreement should be read as a forecast of whether or where a film grows. Each surface is one small, ideal patch, which is taken to stay as it is. A rate is that of the most reactive site that was found, however scarce, so a face with few such sites can seem as reactive as one with many. Steps, grain boundaries, dirt, later reactions, the precursor's decomposition in the gas and the growth of nuclei are left out, so a ratio of first steps' rates isn't a film's selectivity. This method's transition states missed our check against measurements: r²SCAN+rVV10 put 18 of 19, mostly of small molecules on silicon and metals, lower against the gas than experiments do, and was off by 0.38 eV on average (76% of their mean size, or 3.7 decades in a rate at 250 °C), and rev-vdW-DF2 by 0.30 eV (59%). A second check judged r²SCAN+rVV10's mean errors by pass marks that we fixed beforehand. Its measurements are mostly of small molecules, and its desorptions mostly of weakly bound ones, near 200 K. The 55 free-energy barriers to desorption from metals were 22% off, mostly too high, which passes, but is no better than guessing one value for all (rev-vdW-DF2 was 30% off, mostly too low, and misses). Without Au and Ag r²SCAN+rVV10's error is 32%, which would miss. The 31 on bare oxides and graphite were 18% off, which passes (rev-vdW-DF2 was 29% off, and misses). The 20 prefactors of desorption were 1.5 decades off, mostly too high, which only just passes, but is no better than guessing one value for all. The 16 free-energy barriers to a first reaction on metals were 26% off, mostly too low, which misses (rev-vdW-DF2 was 26% off, mostly too low, and misses). The 14 free-energy barriers to a layer's decomposition on metals were 51% off, mostly too high, which misses, and is no better than guessing one value for all (rev-vdW-DF2 was 50% off, and misses). The worst was four times too high, in a perfect layer that left its fragments no free site, and 3 more layers gave no value. The 10 chances that a precursor reacts at a collision were 4.2 decades off, too high in 8, which misses, and is no better than guessing one value for all (rev-vdW-DF2 was 4.0 decades off, too high in 8, and misses). About half of those references are our estimates from the dose that saturates a face, whereas the calculation is for its best site. The 12 chances that H₂ or CH₄ reacts at a collision with a metal were 1.6 decades off, too high in 12, which passes (rev-vdW-DF2 was 1.0 decades off, too high in 10, and passes). The 43 full layers' densities were 27% off, which misses. On metals the outcome was right for 42 of 43 molecules that react on heating, and 18 of 27 that leave whole, which misses. Another 5 of its slowest cases hadn't ended. No rate was checked for a precursor of Mo, Ru or Hf, on a native oxide, or for any precursor on a layer.", "definitions": "Energies are electronic ones, in eV, with no zero-point term. A binding energy, a top and a reaction energy count from the surface and the molecule apart, and are negative where they lie lower. A reaction's top is its highest saddle, or what stands in for one, and its products may lie higher still. Its barrier is that top above the whole molecule's bound state, as it's given. No barrier was searched between that state and the gas or a path's start, so the desorption barrier is taken as the binding's size. A reaction's values are those of the site where its path was followed, and its product may lie lower at another. A table of the fastest reaction's rates takes each method's own fastest at each temperature. But on a layer each reaction's way in from the gas was followed too, and gives the top where it's the harder step. A layer's loss counts from the intact layer, with any co-reactant apart. It's that of one of the better-held molecules, so a weaker one may go sooner, and the last ones later. A method that has no value for it is given r²SCAN+rVV10's in the fates. Those and the uptakes are a freshly dosed layer's, before any co-reactant. A star marks what is bound to the surface, and ·H a molecule or ligand that has taken up a hydrogen.", "rates": {"about": "Rates are by transition-state theory, from each named method's energies on r²SCAN+rVV10's structures, with a value for each temperature. The spread is the range of the methods' logarithms. rev-vdW-DF2 and optB88-vdW are close kin, so their agreement shows little. Gases are ideal, with their translation, rigid rotation, symmetry number and spin. Calculated vibrations are r²SCAN+rVV10's harmonic ones, of the whole molecule and of the surface's light atoms that it engages. A small imaginary one counts as real, and any under 50 cm⁻¹ is raised to that. Estimated vibrations come from a rule of ours, which turns a gas's rigid motions into soft vibrations and is fitted to calculated ones, so their prefactors are only typical ones. On 919 calculated states, most of them outside that fit, it misses the free energy's thermal part by 12% on average (about 13-fold in a rate at 280 °C), and by far more with bulky ligands, so it's shifted to match a like calculated state where there is one. For a bulky precursor that is bonded or reacting on an insulator's layer, that shift instead comes from fits of ours to how tightly its structure is held, made on about 4,000 calculated states. With each face left out in turn, they miss those states' thermal part by 5% on average (about threefold in a rate at 250 °C). They're less sure in the most crowded states, and at a top that is no saddle. On a conductor's layer the same fits are used, and are less sure, since they were made on insulators. They're corrected there by half of their mean miss on the clean face, for that precursor or else for others. Every site is taken to cover 0.2 nm², to match the calculated one, to ignore its neighbours and to trap each molecule that strikes it while it's empty. Desorption follows from that by detailed balance. “At once” marks a constant over kT/h, about 10¹³ s⁻¹, where this theory fails and no spread is given. A reaction's rate is how fast an unreacted site is converted for good, if that were its only reaction. A product can fall back until its by-product leaves, or until a further step uses it up, which is assumed to take a second. Only the time that a site spends unreacted is counted, unless a reaction's note says otherwise, so a rate can exceed that step's. A layer's group that leaves as a molecule counts as lost only once it's in the gas. An H atom that splits off an arriving molecule on a metal is assumed not to return. The rate includes the wait for a molecule, so it can't exceed the collisions, and methods that all reach that limit may still differ on the barrier. Tunnelling, other conformers and a weakly bound molecule's free gliding are left out, so the spread isn't the whole error. These are single steps on an ideal face, and not rates of growth.", "celsius": [150, 250, 350], "pressures_Pa": {"precursor": 10, "inhibitor": 100, "co-reactant": 100}}, "surfaces": {"Ru(0001)": {"is": "bare Ru(0001)", "work_function_eV": {"r²SCAN+rVV10": 5.15}}, "chlorinated Si₃N₄": {"is": "β-Si₃N₄(0001) with 6.0 Cl and 6.0 NH per nm²", "note": "The crystal's own narrow channels run straight through the slab, to its held back. Its lowest empty level lies at its back.", "slab's_band_edges_from_the_vacuum_eV": {"r²SCAN+rVV10": {"highest_filled": -6.46, "lowest_empty": -1.82}, "HSE06-D3(BJ)": {"highest_filled": -7.08, "lowest_empty": -2.04}}}}, "precursor_on_the_clean_surfaces": {"Ru(0001)": {"cell": "1.01 nm², 64 atoms before the gas, 3×3 k-points and 540 eV", "doubts": ["Some of these results are doubtful; see the notes after them."], "whole_molecule": {"held_by": "10 bonds between its C and the face's Ru, 3 bonds between its Ru and the face's Ru and 1 bond between its O and the face's Ru", "shortest_distances_Å": {"its C to the face's Ru": 2.0, "its Ru to the face's Ru": 2.66, "its O to the face's Ru": 2.19}, "its_most_stretched_bond": "Ru–C, by 61%", "bader_charge_of_the_bound_molecule_e": -1.39, "binding_energy_eV": {"r²SCAN+rVV10": -4.17, "rev-vdW-DF2": -3.54, "optB88-vdW": -3.2, "spread": "0.97 eV (23%)"}, "vibrations": "calculated", "desorption": {"log10_prefactor_per_second_at_250_C": 18.9, "log10_rate_constant_per_second": {"r²SCAN+rVV10": [-32.3, -22.5, -15.8], "rev-vdW-DF2": [-24.7, -16.3, -10.7], "optB88-vdW": [-20.7, -13.1, -8.0], "spread": [11.6, 9.4, 7.8]}}}, "fastest_reaction_by_r²SCAN+rVV10_at_250_C": {"equation": "Ru(tmm)(CO)₃ → C₇H₅O₃Ru* + H*, by C–H scission", "doubts": ["Its top is the highest structure on the lowest way through all that DFT's search calculated, and may be no true saddle.", "Some of these results are doubtful; see the notes after them."], "sort": "scission of one of its C–H bonds", "lengths_at_its_top_Å": {"C–H, parting": 1.57}, "bader_charge_of_the_gas's_atoms_at_its_end_e": -1.74, "reaction_energy_eV": {"r²SCAN+rVV10": -4.55, "rev-vdW-DF2": -3.88, "optB88-vdW": -3.49, "spread": "1.06 eV (23%)"}, "vibrations": "calculated", "log10_prefactor_per_second_at_250_C": 13.1, "notes_on_the_results": {"doubts": ["An approximate top stands in for its transition state, so its rate is rough."]}}, "other_reactions": [{"equation": "Ru(tmm)(CO)₃ → Ru(tmm)(CO)₂* + CO*", "doubts": ["Some of these results are doubtful; see the notes after them."], "r²SCAN+rVV10": {"reaction_energy_eV": -4.26}, "notes_on_the_results": {"doubts": ["At 250 °C its product mostly falls back.", "Its top has no imaginary vibration among the atoms that were moved, so it's very flat, or needs more of the face to move.", "Its reaction energy is that of a lower form of the product, to which no way was calculated."]}}], "notes_on_the_results": {"doubts": ["The bound molecule has a bond far longer than in the gas (Ru–C, by 61%), so it's only loosely called whole. Its binding, and the barriers that count from it, are those of a molecule that has already opened or partly come apart."]}}, "chlorinated Si₃N₄": {"cell": "1.50 nm², 141 atoms before the gas, 1×1 k-points and 540 eV", "whole_molecule": {"held_by": "no bond or hydrogen bond, going by distances", "shortest_distances_Å": {"its H to the face's Cl": 2.88}, "bader_charge_of_the_bound_molecule_e": -0.01, "binding_energy_eV": {"r²SCAN+rVV10": -0.37, "rev-vdW-DF2": -0.32, "optB88-vdW": -0.48, "HSE06-D3(BJ)": -0.43, "ωB97M-V": -0.41, "spread": "0.16 eV (43%)"}, "vibrations": "calculated", "desorption": {"log10_rate_constant_per_second": {"r²SCAN+rVV10": ["at once", "at once", "at once"], "rev-vdW-DF2": ["at once", "at once", "at once"], "optB88-vdW": [12.4, "at once", "at once"], "HSE06-D3(BJ)": ["at once", "at once", "at once"], "ωB97M-V": ["at once", "at once", "at once"]}}}, "fastest_reaction_by_r²SCAN+rVV10_at_250_C": {"equation": "Ru(tmm)(CO)₃ → Ru(tmm)(CO)₂* + CO", "sort": "loss of its CO to the gas", "lengths_at_its_top_Å": {"Ru–C, parting": 3.0, "Ru–Cl, forming": 3.15}, "reaction_energy_with_the_by_product_in_the_gas_eV": {"r²SCAN+rVV10": 1.34, "rev-vdW-DF2": 1.36, "optB88-vdW": 1.15, "HSE06-D3(BJ)": 1.2, "ωB97M-V": 1.02, "spread": "0.34 eV (25%)"}, "desorption_barrier_of_the_by_product_eV": {"r²SCAN+rVV10": 0.11, "rev-vdW-DF2": 0.07, "optB88-vdW": 0.14, "HSE06-D3(BJ)": 0.1, "ωB97M-V": 0.11, "spread": "0.07 eV (64%)"}, "vibrations": "calculated", "log10_prefactor_per_second_at_250_C": 13.7}}}, "inhibitor_on_the_clean_surfaces": {"Ru(0001)": {"cell": "1.01 nm², 64 atoms before the gas, 3×3 k-points and 510 eV", "whole_molecule": {"held_by": "1 bond between its N and the face's Ru", "shortest_distances_Å": {"its N to the face's Ru": 2.35}, "its_most_stretched_bond": "Si–N, by 5%", "bader_charge_of_the_bound_molecule_e": 0.03, "binding_energy_eV": {"r²SCAN+rVV10": -1.45, "rev-vdW-DF2": -1.1, "optB88-vdW": -1.15, "spread": "0.35 eV (24%)"}, "vibrations": "calculated", "desorption": {"log10_prefactor_per_second_at_250_C": 18.7, "log10_rate_constant_per_second": {"r²SCAN+rVV10": [1.7, 5.0, 7.2], "rev-vdW-DF2": [5.9, 8.4, 10.0], "optB88-vdW": [5.3, 7.9, 9.6], "spread": [4.2, 3.4, 2.8]}}}, "fastest_reaction_by_r²SCAN+rVV10_at_250_C": {"equation": "SiMe₃(NMe₂) → C₅H₁₄NSi* + H*, by C–H scission", "doubts": ["Some of these results are doubtful; see the notes after them."], "sort": "scission of one of its C–H bonds", "lengths_at_its_top_Å": {"C–H, parting": 1.45}, "bader_charge_of_the_gas's_atoms_at_its_end_e": -0.6, "reaction_energy_eV": {"r²SCAN+rVV10": -2.25, "rev-vdW-DF2": -1.81, "optB88-vdW": -1.68, "spread": "0.57 eV (25%)"}, "vibrations": "calculated", "log10_prefactor_per_second_at_250_C": 12.0, "notes_on_the_results": {"doubts": ["Its reaction energy is that of a lower form of the product, to which no way was calculated."]}}, "other_reactions": [{"equation": "SiMe₃(NMe₂) → SiMe₃* + NMe₂*", "doubts": ["Some of these results are doubtful; see the notes after them."], "r²SCAN+rVV10": {"reaction_energy_eV": -2.14}, "notes_on_the_results": {"doubts": ["No path was found.", "On its path the molecule comes near its periodic image, so the values include that contact.", "Its reaction energy is that of a lower form of the product, to which no way was calculated."]}}]}, "chlorinated Si₃N₄": {"cell": "1.50 nm², 141 atoms before the gas, 1×1 k-points and 510 eV", "whole_molecule": {"held_by": "no bond or hydrogen bond, going by distances", "shortest_distances_Å": {"its N to the face's Cl": 3.1}, "bader_charge_of_the_bound_molecule_e": 0.01, "binding_energy_eV": {"r²SCAN+rVV10": -0.41, "rev-vdW-DF2": -0.39, "optB88-vdW": -0.57, "HSE06-D3(BJ)": -0.49, "ωB97M-V": -0.47, "spread": "0.18 eV (44%)"}, "vibrations": "calculated", "desorption": {"log10_rate_constant_per_second": {"r²SCAN+rVV10": [12.8, "at once", "at once"], "rev-vdW-DF2": ["at once", "at once", "at once"], "optB88-vdW": [10.9, 12.0, 12.7], "HSE06-D3(BJ)": [11.8, 12.7, "at once"], "ωB97M-V": [12.1, 12.9, "at once"]}}}, "fastest_reaction_by_r²SCAN+rVV10_at_250_C": {"equation": "Cl* + SiMe₃(NMe₂) → NMe₂* + SiMe₃Cl", "doubts": ["Some of these results are doubtful; see the notes after them."], "sort": "a swap of its NMe₂ for the face's Cl", "lengths_at_its_top_Å": {"Cl–Si, parting": 3.86, "Si–N, parting": 1.92, "Si–Cl, forming": 3.35, "N–Si, forming": 2.57}, "reaction_energy_with_the_by_product_in_the_gas_eV": {"r²SCAN+rVV10": -0.23, "rev-vdW-DF2": -0.18, "optB88-vdW": -0.22, "HSE06-D3(BJ)": -0.21, "ωB97M-V": -0.29, "spread": "0.11 eV (48%)"}, "desorption_barrier_of_the_by_product_eV": {"r²SCAN+rVV10": 0.31, "rev-vdW-DF2": 0.3, "optB88-vdW": 0.43, "HSE06-D3(BJ)": 0.39, "ωB97M-V": 0.36, "spread": "0.13 eV (42%)"}, "vibrations": "calculated", "log10_prefactor_per_second_at_250_C": 7.9, "notes_on_the_results": {"doubts": ["One of its bonds parts where no saddle was located, so its saddle is that of another stage."]}}}}, "inhibitor_layers": {"Ru(0001)": {"form": "a layer of SiC₅H₁₄N from SiMe₃(NMe₂), held by C–Ru and N–Ru bonds (SiMe₃(NMe₂) → SiC₅H₁₄N* + ½ H₂)", "molecules_in_the_cell": 3, "molecules_per_nm2": 1.9, "height_Å": 5.4, "bonds_to_the_face": {"C–Ru": {"for_each_molecule": 3.0, "mean_Å": 2.33}, "N–Ru": {"for_each_molecule": 1.0, "mean_Å": 2.34}}, "share_of_the_face_hidden_from_above": 0.8, "widest_opening_from_above_Å": 1.8, "widest_opening_with_one_missing_Å": 7.6, "energy_of_adding_the_first_eV": {"r²SCAN+rVV10": -1.65, "rev-vdW-DF2": -1.35, "optB88-vdW": -1.29, "spread": "0.36 eV (22%)"}, "loss_by_heat": {"equation": "C₅H₁₄NSi* → CH₂* + C₄H₁₂NSi*", "doubts": ["Only the scission of one of each molecule's Si–C bonds was searched. Its other bonds may part far sooner.", "Some of these results are doubtful; see the notes after them."], "reaction_energy_eV": {"r²SCAN+rVV10": -0.73, "rev-vdW-DF2": -0.68, "optB88-vdW": -0.59, "spread": "0.14 eV (19%)"}, "vibrations": "calculated and estimated", "log10_rate_of_crossing_its_top_per_molecule_per_second": {"r²SCAN+rVV10": [10.1, 10.6, 11.0], "rev-vdW-DF2": [10.3, 10.8, 11.1], "optB88-vdW": [9.4, 10.1, 10.5], "spread": [0.9, 0.7, 0.6]}, "notes_on_the_results": {"doubts": ["By r²SCAN+rVV10 at 250 °C its product mostly falls back, so its rate of crossing is an upper limit on its decomposing by this path.", "Another proposed path, which might be lower, came to nothing in DFT.", "In C₅H₁₄NSi* → CH₂* + C₄H₁₂NSi* nothing was followed to the gas. Its products were reached by no joined path, and may still lie far above their lowest places. So the molecule may decompose nearly as fast as it crosses that top.", "Its reaction energy is that of a lower form of the product, to which no way was calculated."]}}, "loss_by_H₂": {"equation": "C₅H₁₄NSi* + H₂ → SiMe₃(NMe₂) + H*", "doubts": ["Some of these results are doubtful; see the notes after them."], "reaction_energy_with_the_by_product_in_the_gas_eV": {"r²SCAN+rVV10": 0.61, "rev-vdW-DF2": 0.45, "optB88-vdW": 0.54, "spread": "0.16 eV (26%)"}, "vibrations": "calculated", "log10_rate_per_molecule_per_second": {"r²SCAN+rVV10": [-1.6, 2.5, 4.5], "rev-vdW-DF2": [1.6, 3.6, 3.9], "optB88-vdW": [2.0, 3.4, 3.5], "spread": [3.6, 1.1, 1.0]}, "notes_on_the_results": {"doubts": ["Its path passes through a minimum at -1.14 eV in r²SCAN+rVV10, and its rate includes the wait there, with another state's vibrations standing in for that minimum's.", "This is of H₂'s binding. The face has rearranged under the bound molecule, in that 2 of its Ru–C and 1 of its Ru–H bonds parted. The binding includes that, and no barrier to it was searched for.", "This is of H₂'s binding. The bound molecule has a bond far longer than in the gas (H–H, by 31%), so it's only loosely called whole.", "The layer is crowded, in that its weakest molecule gains 0.4 eV less than a lone one in r²SCAN+rVV10. Any one molecule's loss can relieve that, so a fast loss may only thin the layer."]}}}, "chlorinated Si₃N₄": {"no_layer": "No layer was built, since by r²SCAN+rVV10 the whole molecule leaves within a second even at 100 °C, and no reaction that was found would leave a lasting product within an hour at 1 kPa and up to 400 °C."}}, "precursor_on_a_full_layer": {"Ru(0001)": {"note": "These take the layer as given, though r²SCAN+rVV10 doesn't show it to stay at 150 or 250 or 350 °C.", "cell": "1.57 nm², with 163 atoms in the slab and its layer, 2×2 k-points and a cutoff of 540 eV", "not_searched": ["No attack on the inhibitor was searched, since none of the usual sorts suits it and this precursor."], "whole_molecule": {"held_by": "no bond or hydrogen bond, going by distances", "shortest_distances_Å": {"its O to an inhibitor's H": 2.4}, "height_of_its_Ru_above_the_undisturbed_layer's_highest_heavy_atom_Å": 2.3, "bader_charge_of_the_bound_molecule_e": -0.02, "binding_energy_eV": {"r²SCAN+rVV10": -0.45, "rev-vdW-DF2": -0.33, "optB88-vdW": -0.55, "spread": "0.22 eV (49%)"}, "vibrations": "estimated", "desorption": {"log10_rate_constant_per_second": {"r²SCAN+rVV10": ["at once", "at once", "at once"], "rev-vdW-DF2": ["at once", "at once", "at once"], "optB88-vdW": [12.3, "at once", "at once"]}}}, "notes_on_the_results": {"doubts": ["The whole precursor binds more strongly once it has entered between the inhibitors, which is listed as a reaction."]}}}, "precursor_on_a_layer_with_one_molecule_missing": {"Ru(0001)": {"note": "These take the layer as given, though r²SCAN+rVV10 doesn't show it to stay at 150 or 250 or 350 °C.", "cell": "1.57 nm², with 142 atoms in the slab and its layer, 2×2 k-points and a cutoff of 540 eV", "not_searched": ["No further reaction was searched, since in the learned potential the precursor reacts freely with the face itself."], "whole_molecule": {"held_by": "bonding of its C to the face's Ru, bonding of its Ru to the face's Ru and bonding of its O to the face's Ru", "shortest_distances_Å": {"its Ru to the face's Ru": 2.62, "its C to the face's Ru": 1.95}, "height_of_its_Ru_above_the_undisturbed_layer's_highest_heavy_atom_Å": -2.3, "bader_charge_of_the_bound_molecule_e": -1.38, "binding_energy_eV": {"r²SCAN+rVV10": -3.9, "rev-vdW-DF2": -3.33, "optB88-vdW": -3.19, "spread": "0.71 eV (18%)"}, "vibrations": "estimated", "desorption": {"log10_prefactor_per_second_at_250_C": 19.0, "log10_rate_constant_per_second": {"r²SCAN+rVV10": [-27.3, -18.4, -12.4], "rev-vdW-DF2": [-20.4, -12.9, -7.8], "optB88-vdW": [-18.8, -11.6, -6.7], "spread": [8.5, 6.8, 5.7]}}}, "fastest_reaction_by_r²SCAN+rVV10_at_250_C": {"equation": "Ru(tmm)(CO)₃ → Ru(tmm)(CO)₂* + CO*", "doubts": ["Some of these results are doubtful; see the notes after them."], "sort": "scission of its Ru–CO bond", "reaction_energy_eV": {"r²SCAN+rVV10": -3.65, "rev-vdW-DF2": -2.98, "optB88-vdW": -2.99, "spread": "0.67 eV (18%)"}, "vibrations": "estimated", "notes_on_the_results": {"doubts": ["Its energy rises all the way to its products, with no transition state. By r²SCAN+rVV10 at 250 °C its product mostly falls back, so its rate rests on the assumed further step, and would be higher if that is quicker, as when its parts move apart on the metal or one of them desorbs."]}}}}, "comparison": {"about": "These are calculated steps on ideal slabs, and no forecast of whether or where a film grows, even where the methods agree. A rule that we built on such steps called 22 of 50 published cases of selective deposition rightly (44%), where always saying “no selectivity” gets 25. What follows comes from the same states as the rates above. The precursor's uptake is how often an empty site gains it for at least a second. Where the bound molecule stays that long, every collision is assumed to count, less any that a calculated saddle before that state turns back. Otherwise it's the collisions times the chance of its likeliest reaction that leaves its central atom there. It has a range where a product can fall back or carry that atom off, or where the whole molecule, if it ignored its neighbours, would fill most sites but leaves within a second, as the further step that uses that state up takes a second or no time. Where r²SCAN+rVV10 has a by-product leave within that second, its calculated exit is the further step, and gives no range. By our own criterion the inhibitor stays where a lone molecule takes the layer's form within 100 s at 100 Pa, and then can't return to the gas within a second. A form that loses an H to a metal, or an acidic one to a bare metallic nitride's N or a metal's adsorbed O (whose hop to the metal is assumed), stays instead unless it's over 0.2 eV uphill in free energy, with that H adsorbed or gone as H₂ at 0.1 Pa, and always where we lack the H's energy. The layer is then taken to be complete, unless heat removes one of its molecules, or takes one over the top of a scission on a metal (other than a β hydrogen's), within a second, which may only thin it, and the precursor then has no rate. Nor has it where a form that wouldn't last crosses such a top, or loses one of two fragments other than H, sooner than it returns to the gas. Otherwise, where no form stays the surface is taken to be clean, though a few molecules may still break there, and where only another form does, whose layer wasn't calculated, the precursor has no rate. A layer is full by our own cut-off on what a further molecule gains, and a missing molecule's site is as it was before the inhibitor came. Further bonds, cross-links and reactions of a molecule's leftover ligands are left out, and only a few sorts of loss were searched. A form that has given off a by-product is assumed not to return, though on a hydroxylated oxide it might, by taking a neighbouring OH's proton.", "the_inhibitor's_fate": {"Ru(0001)": {"note": "These leave out a possible way of decomposing, which wasn't searched.", "r²SCAN+rVV10": ["thins or decomposes", "thins or decomposes", "thins or decomposes"], "rev-vdW-DF2": ["thins or decomposes", "thins or decomposes", "thins or decomposes"], "optB88-vdW": ["thins or decomposes", "thins or decomposes", "thins or decomposes"]}, "chlorinated Si₃N₄": {"r²SCAN+rVV10": ["reacts too slowly to stay", "reacts too slowly to stay", "reacts too slowly to stay"], "rev-vdW-DF2": ["reacts too slowly to stay", "reacts too slowly to stay", "reacts too slowly to stay"], "optB88-vdW": ["reacts too slowly to stay", "reacts too slowly to stay", "reacts too slowly to stay"], "HSE06-D3(BJ)": ["reacts too slowly to stay", "reacts too slowly to stay", "reacts too slowly to stay"], "ωB97M-V": ["reacts too slowly to stay", "reacts too slowly to stay", "reacts too slowly to stay"]}}, "log10_of_the_precursor's_uptake_on_Ru(0001)_over_that_on_chlorinated Si₃N₄": {"without the inhibitor": {"r²SCAN+rVV10": [21.9, 18.3, 15.9], "rev-vdW-DF2": [22.2, 18.6, 16.1], "optB88-vdW": [19.1, 16.1, 14.0], "spread": [3.1, 2.5, 2.1]}}, "at_250_C": {"the inhibitor": "By r²SCAN+rVV10, on Ru(0001) the inhibitor thins or decomposes, and on chlorinated Si₃N₄ it reacts too slowly to stay. On Ru(0001) heat breaks up a better-held molecule of the layer in very roughly 10^-11 s (C₅H₁₄NSi* → CH₂* + C₄H₁₂NSi*, -0.7 eV), though its fragments may rejoin. What that leaves can differ from the calculated gap. On Ru(0001) H₂ removes a better-held molecule of the layer in about 10^-3 s (C₅H₁₄NSi* + H₂ → SiMe₃(NMe₂) + H*, +0.6 eV), which may only thin it, as it's crowded. What that leaves can differ from the calculated gap.", "without the inhibitor": "By r²SCAN+rVV10, on Ru(0001) the precursor binds by 4.2 eV and stays, and is assumed to be taken up at every collision, which is an upper limit, as any barrier on its way in is left out. On Ru(0001) its bound state already has a bond far longer than in the gas, and so is partly reacted. On chlorinated Si₃N₄ the precursor is taken up by reacting (Ru(tmm)(CO)₃ → Ru(tmm)(CO)₂* + CO), at under 10^-10 s⁻¹. Its calculated uptake is at least tenfold faster on Ru(0001) by all 3 methods."}}, "run_times": {"about": "Measured hours of all the calculations that this pair draws on, most of which other records share. A card is a GPU.", "programs": ["dft", "dft", "PET-MAD-S 1.6.0", "dft-python", "simple-dftd3 1.7"], "r²SCAN+rVV10": {"core_hours": 1742.47}, "rev-vdW-DF2": {"core_hours": 155.12}, "optB88-vdW": {"core_hours": 169.04}, "HSE06-D3(BJ)": {"core_hours": 24.75, "card_hours": 0.01}, "ωB97M-V": {"core_hours": 105.64, "card_hours": 0.01}, "searches, and other runs": {"core_hours": 639.45, "card_hours": 0.25}}}